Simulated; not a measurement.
{"formula": "(NH4)2Ni(H2P2O7)2·2H2O", "space_group": "P-1", "property": "Bader charges", "method": {"name": "r²SCAN+U+rVV10 (U = 2.4 eV on Ni), with Bader's analysis of the density", "program": "our DFT code", "known_error": "In our tests on over 100 crystals, our DFT code's and VASP's mean charges of an element differed by 0.01 e in the median, and by about 0.3 e at most, in perchlorates, where our DFT code's match a calculation with all the electrons."}, "notes": ["Sites are numbered by element in the order of the structure's list, and are given only where an element's atoms differ by 0.05 e or more.", "A Bader charge is not an oxidation state: in a salt it's usually smaller, and in an alloy it also counts how the atoms share the space.", "Our own script averages the atoms' charges, and gives any maximum of the density on a bond between two like atoms of a non-metal or metalloid to those atoms.", "The remaining notes are on the crystal's structure and ground state.", "In our tests on oxides of divalent Mn or Ni, the gap in r²SCAN with a U was mostly too narrow, by up to 1.8 eV.", "r²SCAN+U+rVV10 can choose the wrong magnetic order, or give one to a crystal that really has none."], "caution": "The crystal's structure or ground state is in some doubt; see the notes after the results.", "values": {"mean_charges_e": {"N": -1.18, "H": 0.58, "Ni": 1.44, "P": 3.87, "O": -1.49}, "charges_of_unlike_sites_e": {"H1": 0.64, "H2": 0.64, "H3": 0.67, "H4": 0.51, "H5": 0.51, "H6": 0.52, "H7": 0.68, "H8": 0.5, "O1": -1.25, "O2": -1.61, "O3": -1.53, "O4": -1.53, "O5": -1.53, "O6": -1.49, "O7": -1.53, "O8": -1.48}, "mean_basin_volumes_Å3": {"N": 15.7, "H": 1.9, "Ni": 8.7, "P": 2.9, "O": 16.4}}, "structure": {"cell": {"a": 6.944, "b": 7.146, "c": 7.697, "alpha": 80.06, "beta": 68.91, "gamma": 87.64}, "sites": [["N", "2i", 0.4232, 0.7896, 0.1945], ["H", "2i", 0.1035, 0.2058, 0.6652], ["H", "2i", 0.123, 0.3402, 0.8029], ["H", "2i", 0.2493, 0.4756, 0.0424], ["H", "2i", 0.3215, 0.8921, 0.173], ["H", "2i", 0.3675, 0.6584, 0.1956], ["H", "2i", 0.4389, 0.79, 0.3225], ["H", "2i", 0.4031, 0.2165, 0.4385], ["H", "2i", 0.4348, 0.1827, 0.9114], ["Ni", "1a", 0, 0, 0], ["P", "2i", 0.1445, 0.2325, 0.2719], ["P", "2i", 0.2709, 0.7157, 0.7355], ["O", "2i", 0.0439, 0.2335, 0.7941], ["O", "2i", 0.097, 0.7301, 0.6403], ["O", "2i", 0.1829, 0.1096, 0.1215], ["O", "2i", 0.2078, 0.1528, 0.436], ["O", "2i", 0.2473, 0.5189, 0.8514], ["O", "2i", 0.2554, 0.4298, 0.176], ["O", "2i", 0.2616, 0.8786, 0.8372], ["O", "2i", 0.4659, 0.7321, 0.5506]], "relaxed_in": "r²SCAN+U+rVV10 (U = 2.4 eV on Ni)", "starting_structure": "a measured one from the Crystallography Open Database"}, "ground_state": {"method": "r²SCAN+U+rVV10", "program": "our DFT code", "energy_above_hull_meV_per_atom": 0, "magnetic_order": "ferromagnetic", "kind_of_order_is_decided_in_this_method": false}, "notes_on_the_results": {"notes": ["The remaining notes are on the crystal's structure and ground state.", "Its volume ends 6% smaller than in the measured structure from which it began. The calculation leaves out thermal and zero-point expansion.", "The magnetic order is undecided, since the lowest states are too close to rank with confidence.", "The gap depends on the order: in r²SCAN+U+rVV10 and on the same k-points, another state, with opposed spins and no net moment, has a gap that is 0.06 eV wider."]}, "run_times": {"this_property": ["Our DFT code, r²SCAN+U+rVV10 single point with Bader charges (39 atoms, 120 k-points, spin-polarised): 1.7 min on 16 vCPUs (AMD EPYC)."]}}